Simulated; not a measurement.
{"formula": "C10H10AuClN2S2", "space_group": "C2/c", "property": "effective masses", "method": {"name": "r²SCAN+rVV10 without spin–orbit coupling or phonons, as the bare bands' conductivity masses, averaged over each edge's carriers at 300 K", "program": "The DFT code and BoltzTraP2 26.3.1", "known_error": "We have no test on crystals of molecules or on bands as narrow as its electrons', whose masses depend strongly on the functional, and whose real carriers often hop as small polarons."}, "notes": ["A carrier's mass is the harmonic mean over directions.", "The distance to the next band is the least at one k-point, among the states within 0.1 eV of the edge.", "A density-of-states mass gives the effective density of states at 300 K, and can lie under the conductivity mass where a band isn't parabolic.", "Spin–orbit coupling on its heavy atoms can change the masses markedly.", "Values are capped at 50 mₑ. A heavier mass is only rough, and the interpolation's noise can make it far too light.", "Coordinates of k are in the reciprocal axes of the conventional cell.", "The remaining notes are on the crystal's structure and ground state.", "In a crystal of molecules, the gap in r²SCAN+rVV10 was typically 35 to 45% narrower than by G₀W₀ in our tests."], "caution": "Some of these results are doubtful; see the notes after them.", "values": {"electron_mass_mₑ": 3.9, "electron_masses_by_direction_mₑ": {"at 17° from [10−1]": 3.2, "at 20° from the normal to the bc plane": 4.0, "along b": 5.0}, "electron_density_of_states_mass_mₑ": 3.4, "effective_density_of_conduction_states_at_300_K_per_cm3": 1.6e+20, "conduction_bottom_at": "zone-boundary point k = (0, 1, 0)", "distance_to_the_next_conduction_band_eV": 0.0, "hole_mass_mₑ": 2.5, "hole_masses_by_direction_mₑ": {"along a": 0.84, "normal to the ab plane": "over 50", "along b": "over 50"}, "hole_density_of_states_mass_mₑ": 9.4, "effective_density_of_valence_states_at_300_K_per_cm3": 7.3e+20, "valence_top_at": "zone-boundary point k = (0.5, 0.5, −0.5)", "distance_to_the_next_valence_band_eV": 0.0}, "structure": {"cell": {"a": 10.021, "b": 10.643, "c": 11.61, "beta": 97.54}, "sites": [["N", "8f", 0.2135, 0.0669, 0.3977], ["H", "8f", 0.013, 0.3161, 0.8586], ["H", "8f", 0.1303, 0.0251, 0.3487], ["H", "8f", 0.1317, 0.0435, 0.5517], ["H", "8f", 0.1651, 0.3726, 0.3267], ["H", "8f", 0.1977, 0.4053, 0.7507], ["Au", "4c", 0.25, 0.25, 0], ["C", "8f", 0.0564, 0.3397, 0.4738], ["C", "8f", 0.0673, 0.3499, 0.5958], ["C", "8f", 0.1676, 0.3799, 0.4201], ["C", "8f", 0.1829, 0.3966, 0.6569], ["C", "8f", 0.2198, 0.0737, 0.514], ["S", "8f", 0.081, 0.2774, 0.1121], ["Cl", "4e", 0, 0.9157, 0.25]], "relaxed_in": "r²SCAN+rVV10", "starting_structure": "a measured one from the Crystallography Open Database"}, "ground_state": {"method": "r²SCAN+rVV10", "program": "dft", "energy_above_hull_meV_per_atom": 188, "magnetic_order": "none"}, "notes_on_the_results": {"notes": ["Holes, whose edge lies at the zone-boundary point k = (0.5, 0.5, −0.5): 0.84 mₑ along a, 63 normal to the ab plane and 87 along b, with a harmonic mean of 2.48. Their density-of-states mass, with all bands and valleys, is 9.43 mₑ. At the edge's own wavevector, the next band lies 0.05 eV lower. Among the states within 0.1 eV of the edge, that vertical distance falls to zero.", "HSE06 puts the valence top near k = (0.48, 0, −0.26), so the holes' masses may differ from these."]}, "run_times": {"this_property": ["r²SCAN+rVV10 single point with band energies, 5 runs (52 atoms, 18 k-points): from 9 s (bands at 32 k-points) to 1.9 min (bands at 320 k-points) on 16 vCPUs, summing to 5.5 min.", "BoltzTraP2, band interpolation and Boltzmann transport (52 atoms, 6 bands, 481 irreducible k-points): 5 s on 4 vCPUs (AMD EPYC).", "Together these used 88 vCPU-minutes."]}}